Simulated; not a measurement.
{"formula": "TaNb2MoCo2", "space_group": "Fmm2", "property": "optical response and colour of a metal", "method": {"name": "r²SCAN", "program": "dft", "known_error": "In our tests on 21 metals, its reflectance near 633 nm missed the measured one by 4 percentage points in the median, but by 19 to 28 in copper, TiN and AuAl₂, and in an earlier test by 38 in VN."}, "notes": ["The spectrum is that of independent particles, without local fields or spin–orbit coupling. The free electrons' damping isn't calculated, but taken as 0.1 eV. The transitions between bands are smeared by 0.1 eV, and their lifetimes, which would smooth peaks and dips, are left out.", "A reflectance is a flat surface's at normal incidence, and the colour is that of its mirror reflection in daylight. They and ε are means over polarisations. The film is free-standing and has that mean ε, and the sunlight is AM1.5G. The sphere is far smaller than the wavelength, and a value for a range is a mean over photon energy.", "The lowest plasmon is taken as the first energy at which ε₁ rises through zero with an ε₂ under 2, or under 5 if that zero is sharp. The strongest peak of energy loss can lie far higher. Over 8 eV ε₁ often grazes zero, so the plasmon can be many eV wide, and another zero could have counted. Its energy hasn't been tested against measurement.", "The remaining notes are on the crystal's structure and ground state.", "r²SCAN puts the magnetic metals Cr, Fe and Co too low in energy beside many of their compounds, so one that has been made can seem unstable, most of all where that element is among its competing phases."], "structure": {"cell": {"a": 4.923, "b": 8.554, "c": 8.527}, "sites": [["Ta", "4a", 0, 0, 0], ["Nb", "8c", 0, 0.1602, 0.3413], ["Mo", "4a", 0, 0, 0.6813], ["Co", "8b", 0.25, 0.25, 0.0916]], "relaxed_in": "r²SCAN", "starting_structure": "a calculated one, made by putting other elements into a structure from the Materials Project or the Crystallography Open Database and relaxing it with the learned potential PET-OMat"}, "values": {"unscreened_plasma_energy_of_free_electrons_eV": 3.16, "least_unscreened_plasma_energy_over_polarisations_eV": 3.0, "polarisation_of_plasmon_and_onset": "none, as they are those of the mean ε", "lowest_plasmon_eV": 20.68, "interband_onset_eV": null, "reflectance_percent": {"450 nm": 58, "550 nm": 61, "633 nm": 64, "650 nm": 64}, "permittivity_at_633_nm": {"ε1": -3.0, "ε2": 36}, "interband_ε2": {"0.5 eV": 115, "0.75 eV": 68, "1 eV": 53, "1.25 eV": 45, "1.5 eV": 43, "2 eV": 35, "3 eV": 23, "5 eV": 15}, "plasmonic_quality_−ε1/ε2_at_633_nm": 0.08, "colour_CIELAB": {"L*": 83, "a*": 1, "b*": 3, "C*": 3}, "sunlight_absorbed_by_an_opaque_piece_percent": 36, "daylight_through_a_10_nm_film_percent": 14, "width_of_hyperbolic_range_eV": 0.0, "absorption_of_a_small_sphere_in_water_um2_per_um3": {"400 to 700 nm": 9.9, "700 to 1350 nm": 3.2}, "mean_interband_ε2_from_800_to_2500_nm": 59}, "ground_state": {"method": "r²SCAN", "program": "dft", "energy_above_hull_meV_per_atom": 82, "magnetic_order": "none"}, "notes_on_the_results": {"notes": ["The free electrons' plasma energy is 3.16 eV (3.2 along a, 3.0 along b and 3.3 along c). The mean ε₁ first rises through zero at 0.96 eV, but with an ε₂ of 55 that is too damped to count as a plasmon. The lowest zero that is sharp, or has little loss, is the plasmon at 20.68 eV.", "The mean ε₂ of the transitions between bands is already over 1 at 0.3 eV, the lowest energy that is looked at, so no onset is given. A clear window, in which it stays under 1 just above the plasmon, is looked for only where the plasmon lies under 5 eV.", "At 633 nm, depending on the polarisation, it reflects 62% along a, 64% along b and 66% along c, a contrast of 4 points.", "The absorption of a small sphere of it in water has no strong, clear peak between 0.5 and 5 eV, but rises to 36 μm² per μm³ by 5 eV. The sphere's plasmon needs ε₁ near −3.5 and a small ε₂.", "From 0.80 eV to 1.15 eV, ε₁ is negative for one polarisation and positive for another, and that is the widest of several such stretches. But to count as hyperbolic it has to be larger in size than ε₂ in both, and no such range is 0.05 eV wide. Within that stretch it comes nearest at 0.90 eV, where ε is 7.2 + 56i along a, −4.8 + 56i along b and −7.9 + 59i along c."]}, "run_times": {"this_property": ["r²SCAN single point with independent-particle optics (6 atoms, 9×9×9 k-mesh, 103 bands, k·p interpolation between the k-points): 2.1 min on 4 vCPUs (AMD EPYC)."]}}